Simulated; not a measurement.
{"formula": "AgCuFe2O4", "space_group": "P-6m2", "property": "band gap", "method": {"name": "HSE06, without phonons or spin–orbit coupling", "program": "dft", "known_error": "In our tests on 44 magnetic insulators of 3d metals, HSE06 missed the measured gap, mostly an edge of absorption, by 0.7 eV on average, and was usually too wide."}, "notes": ["Whether the gap is direct is judged in the zone of the magnetic cell, which is 4 times as large as the crystal's primitive cell and folds its bands.", "The remaining notes are on the crystal's structure and ground state.", "r²SCAN binds monovalent Cu in oxides too weakly against divalent Cu and the metal, by about 0.1 eV for each Cu atom in our test against measurement. So it makes Cu₂O unstable against CuO and Cu, though the real one is stable.", "r²SCAN+U can choose the wrong magnetic order, or give one to a crystal that really has none."], "caution": "The crystal's structure or ground state is in some doubt; see the notes after the results.", "structure": {"cell": {"a": 3.042, "c": 11.935}, "sites": [["Ag", "1a", 0, 0, 0], ["Cu", "1d", "1/3", "2/3", 0.5], ["Fe", "2i", "2/3", "1/3", 0.2606], ["O", "2g", 0, 0, 0.1749], ["O", "2h", "1/3", "2/3", 0.347]], "relaxed_in": "r²SCAN+U (U = 2.5 eV on Fe)", "starting_structure": "a calculated one from the Open Quantum Materials Database"}, "values": {"band_gap_eV": 1.82, "gap_type": "indirect", "least_direct_gap_eV": 1.99, "sizes_of_the_largest_moments_within_atomic_spheres_μB": {"Fe": 4.05, "O": 0.28}}, "ground_state": {"method": "r²SCAN+U", "program": "dft", "energy_above_hull_meV_per_atom": 59, "band_gap_eV": 1.05, "magnetic_order": "antiferromagnetic"}, "notes_on_the_results": {"notes": ["The remaining notes are on the crystal's structure and ground state.", "In its magnetic order, a distortion strains the crystal by up to 0.2%, which is averaged out in the structure that is given."]}, "run_times": {"this_property": ["HSE06 single point with band energies (32 atoms, 24 k-points, bands at 7 k-points, spin-polarised): 4.2 min on 32 vCPUs (Intel Xeon)."]}}